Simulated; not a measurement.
{"formula": "Li2ZrGeS4", "space_group": "P2/m", "property": "band gap", "method": {"name": "HSE06, without phonons or spin–orbit coupling, but for the values that name the coupling", "program": "dft", "known_error": "In our tests on 27 semiconductors to which it gave under 1 eV, HSE06 missed the measured gap by 0.2 eV on average."}, "notes": ["The change that spin–orbit coupling makes to the gap is from HSE06 made self-consistent with it.", "Coordinates of k are in the reciprocal axes of the conventional cell."], "values": {"band_gap_eV": 0.48, "gap_type": "indirect", "valence_top_at": "zone-boundary point k = (0, 0.5, 0)", "conduction_bottom_at": "Γ", "least_direct_gap_eV": 0.7, "least_direct_gap_at": "zone-boundary point k = (0.5, 0, −0.5)", "band_gap_with_spin_orbit_eV": 0.48, "least_direct_gap_with_spin_orbit_eV": 0.7}, "structure": {"cell": {"a": 6.373, "b": 3.736, "c": 6.581, "beta": 109.19}, "sites": [["Li", "1a", 0, 0, 0], ["Li", "1f", 0, 0.5, 0.5], ["Zr", "1e", 0.5, 0.5, 0], ["Ge", "1g", 0.5, 0, 0.5], ["S", "2m", 0.2606, 0, 0.7589], ["S", "2n", 0.2591, 0.5, 0.2415]], "relaxed_in": "r²SCAN", "starting_structure": "a calculated one from the Alexandria database"}, "ground_state": {"method": "r²SCAN", "program": "dft", "energy_above_hull_meV_per_atom": 60, "band_gap_eV": 0.11, "magnetic_order": "none"}, "run_times": {"this_property": ["HSE06 single point with band energies, 4 runs (8 atoms, bands at 5 k-points): from 11 s (80 k-points) to 42 s (96 k-points) on 16 vCPUs (Intel Xeon), summing to 98 s.", "r²SCAN+SOC single point with band energies (8 atoms, 80 k-points, with a search for the band edges over many further k-points): 28 s on 16 vCPUs (Intel Xeon).", "HSE06+SOC single point with band energies, 2 runs (8 atoms, 80 k-points): 85 s (bands at 1 k-point) and 97 s (bands at 5 k-points) on 16 vCPUs (Intel Xeon).", "Together these used 82 vCPU-minutes."]}}